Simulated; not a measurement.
{"formula": "CaFeAuP", "space_group": "P4/nmm", "property": "altermagnetism and spin splitting", "method": {"name": "r²SCAN", "program": "dft", "known_error": "Its classing of a given order agreed with a second analysis for all 137 antiferromagnets in our tests, so it is as sure as the calculated order and structure."}, "notes": ["In the calculated order, spins are opposed in half of the Fe–Fe pairs at 2.71 Å and in all at 3.83 Å. The real crystal's pattern can be another.", "The values leave out spin–orbit coupling.", "The remaining notes are on the crystal's structure and ground state.", "r²SCAN puts the magnetic metals Cr, Fe and Co too low in energy beside many of their compounds, so one that has been made can seem unstable, most of all where that element is among its competing phases.", "In square sheets of Fe in tetrahedra, r²SCAN gives moments that are too large, and often a gap. Real crystals with such sheets are mostly metals, with smaller moments or, as in FeSe and LiFeAs, no magnetic order.", "r²SCAN can give a metal moments that are too large, or that the real one lacks, and can choose the wrong order."], "caution": "The crystal's structure or ground state is in some doubt; see the notes after the results.", "values": {"is_altermagnet": false, "largest_spin_moment_within_a_sphere_μB": 2.44}, "structure": {"origin_choice": 2, "cell": {"a": 3.832, "c": 10.195}, "sites": [["Ca", "2c", 0.25, 0.25, 0.259], ["Fe", "2a", 0.75, 0.25, 0], ["Au", "2b", 0.75, 0.25, 0.5], ["P", "2c", 0.25, 0.25, 0.8737]], "relaxed_in": "r²SCAN", "starting_structure": "a calculated one from the Alexandria database"}, "ground_state": {"method": "r²SCAN", "program": "dft", "energy_above_hull_meV_per_atom": 28, "magnetic_order": "antiferromagnetic"}, "notes_on_the_results": {"notes": ["It isn't an altermagnet, since a translation takes one spin's atoms to the other's, which makes the two spins' bands the same at every k-point. None of the orders that were searched is one.", "The remaining notes are on the crystal's structure and ground state.", "In its magnetic order, a distortion strains the crystal by up to 0.7%, which is averaged out in the structure that is given."]}}